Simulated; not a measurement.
{"film": "Ni2Si", "face": "δ-Ni₂Si(100)", "precursor": "NiCp(NO)", "co_reactants": ["SiH4"], "abbreviations": {"CpH": "cyclopentadiene, C5H6", "Cp": "cyclopentadienyl, C5H5"}, "about": "A calculated cycle of thermal atomic layer deposition (ALD), in growth on one face of the film itself, so it says nothing of nucleation on another material. Its values are calculated, and use a measurement only where they say so. The precursor and the process may never have been tried, and volatility wasn't calculated. * marks an adsorbed species, (g) a gas and (s) a solid. Formulas show which atoms are joined, and no multiple bonds.", "caveat": "In rev-vdW-DF2's tests of this slab with Cl, CO and an adatom, a finer k-mesh than the energies' moved an energy of adsorption by up to 0.007 eV (0.5%), a wider cell (where the site was the same) by 0.009 eV (0.7%), and more held layers by 0.07 eV (5.0%), where the percentages are of those energies' mean size. The film is taken to be this form of the crystal, though it may grow in another, or be amorphous.", "series": ["Thermal ALD on δ-Ni₂Si(100) with SiH4, in which the metal's precursor changes", "Thermal ALD on δ-Ni₂Si(100) from NiCp(NO), in which the co-reactant changes", "Thermal ALD from NiCp(NO) and SiH4, in which the film or its face changes"], "conditions": "NiCp(NO) at 10 Pa for 2 s, then SiH4 at 100 Pa for 10 s, each followed by 5 s in vacuum.", "method": {"slab": "The slab was cut from the crystal at rev-vdW-DF2's lattice (a = 5.016, b = 3.715, c = 7.040 Å), and is 6.9 Å thick, with its lowest 44% of atoms held and Ni outermost. In rev-vdW-DF2 it had the lowest surface energy, by only 1 to 3%, of 57 endings of 9 low-index faces that aren't polar, each in its smallest cell, at chemical potentials midway between those of the film's equilibria with its two neighbouring solids.", "dft": "Plane-wave PAW DFT in our DFT code. Each adsorbed fragment and each step was calculated alone on a slab about 11 to 14 Å wide. Learned potentials proposed poses and paths, and rev-vdW-DF2 gave the structures and the adsorbates' harmonic vibrations. r²SCAN+rVV10, optB88-vdW and RPBE are single points on those. optB88-vdW is close kin to rev-vdW-DF2, so their agreement shows little. RPBE has no dispersion, and can leave a molecule unbound on those structures, which acts as a false barrier to its landing, so its kinetics means little for bulky precursors.", "network": "The steps were listed by rule: the loss of each ligand, the scissions of small fragments, chosen transfers of H and of ligands, and the ways to volatile products. A step outside that list may be faster. A metal complex or silane that any of our cycles doses is taken only in the pose in which it lands, even where a step makes it on the face. Some have a form that is lower by 0.2 to about 2 eV, so such a step can be far too slow. A larger ligand breaks down only by the one or two routes that a rough search with the learned potential PET-MAD found easiest, and takes H in one order. That choice matters: for one Ru precursor, adding other cycles' carbon fragments cut the growth 7 to 600 times, and the precursor's own deposition thousands of times.", "rates": "Harmonic transition-state theory, on the adsorbates' own modes less a saddle's lowest, with those under 50 cm⁻¹ raised to that, and ideal gases with their full entropy. There's no tunnelling, and equivalent paths count once. Diffusion and a molecule's landing in its adsorbed state are assumed to have no barrier. An atom joins or leaves a solid, with no barrier, as a bare adatom. On a flat face a lone one usually lies well above the solid, so the last ligand may leave more easily at a real step or island. A metal atom can also do so with one of the face's O, as at a kink, and in a further run with one halogen. Either can give etching, which may or may not be real. Where DFT's layers of a compound film's own elements, or of Al or Zn, gather into islands, atoms also pass straight between those and the solids, which can speed etching as well as growth, though a step's values are a lone adatom's. Other atoms first have to leave theirs.", "simulation": "Our own mean-field rate equations, with 15 sites a nm² and nothing fitted to measurements, ran from the clean face for up to 100 cycles. Residues can go on building up for thousands, so even a growth that isn't marked as still changing may later fall, or stop. By-products never return, one with a metal, Si or B but no C or H leaves no faster than its vapour pressure in that functional allows (where it isn't also a reactant, and the calculated solids and 100 Pa of O2 can make it up; RPBE's is often many powers of ten above the others', and can give false etching), and the face keeps its structure. In a cycle, residues stay on top and block the face, and a solid that their chemical potentials favour is only noted. The precursor was also run by itself, on the steps that all its cycles on this face share, and once more with its metal's carbides, nitrides, oxides and phosphides free to grow and one atomic layer of the film within reach. Any carbon of its own can also become graphite, with no barrier, in a third such run, and in no other. In those three its own O, and its N except on a nitride, are crowded as its other fragments are. No other solid has a surface of its own, so the model can miss the growth of an oxide that ends a real window. The cycles ended sooner only where they repeated exactly, or were very slow to integrate. Any others are marked as still changing if their deposit varied by over 5% plus 0.005 atoms a nm² in the last 30, unless they swing. A swing's mean can depend on the time steps. The metal and each calculated compound of the film's two elements can grow, with no barrier to nucleation or to mixing, though a bare metal atom reaches a compound only through its pure solid, and one atomic layer of the earlier film can react in each cycle, or in the whole of a reactant's run by itself. Many windows rest on that depth. Si or B that nothing takes up stays adsorbed, so its dose limits itself by assumption. Bare foreign adatoms that are under 1e-20 a site name no solid, unless the face also holds islands of them, or bare carbon chains.", "crowding": "A fragment's binding weakens as in DFT's layers of it, or of one with the same two or more atoms other than H, and steeply beyond the densest, which a small cell can make too sharp for a large ligand. Any other, and NH3, is raised by the layer's spreading pressure times its van der Waals footprint, and if it's volatile by at most its binding. Any attraction in DFT's layers is left out, unless single atoms gather into islands. A gas with a calculated vapour pressure counts as volatile above 1e-4 Pa, a sharp switch that can itself start or stop the growth. Only this cycle's own layers lend their curves, so another cycle on this face may crowd the same fragment differently. A molecule that may lie on top of the layer takes almost no room, so one that evaporates slowly can pile up past a layer. A metal complex's saddle is raised as its reactants are, and any other by the mean of its two sides. There are no hydrogen bonds between unlike species, so NH3 and H2O are hindered too much. In 5678 of our rev-vdW-DF2 calculations of a fragment or a saddle in a layer of another, made after this rule was chosen, the mean rise was 0.52 eV, and 0.80 eV by this rule, whose mean error was 0.50 eV (77% of the rises' mean size). 40% of those layers were of O, CO, Cl or F, and 75% on pure metals. A full layer can jam, since a step's products need their whole size in it, which can give a false lack of growth. Growth can be very sensitive to those sizes: making one residue 7% smaller cut one cycle's a hundredfold, and giving fragments that differ only in H their own sizes, in place of one, moved some onsets by over 200 K, in several functionals alike. The model also assumes that H crowds only H, that bare metal atoms crowd only each other, that a co-reactant's own O, N, halogen, Si, B, Al or Zn species crowd only each other (but for O beside a halide or oxide precursor), and that all the rest crowd each other. In DFT's layers those groups do crowd each other. The assumption stands in for a real layer's defects and for reactions on top of it, so the groups' amounts can add up to more than a real face holds. One further run has a single group. Where a layer was calculated in two cells, and its lone fragment binds more strongly in the wider one than in the narrower, that gain counts as part of the crowding here, also for the fragments that take its curve, and so isn't in the printed steps."}, "checks_against_measurements": ["This model missed our pass mark against published processes (70% of each outcome right, and temperatures within 50 K, better than guessing their median and 75% in order). So did an earlier version, whose cases guided its changes. It ran at its own doses, on flat faces, and is fitted to no case, but wasn't built blind to any. Growth counted, self-limited or not, at any temperature that the paper tried, unless one foreign solid stayed favoured. The figures are rev-vdW-DF2's. Its new cases are too few for a pass. Of 6 processes that grew the metal, it grew it in 3, but all of those are just old cases with one more dose. In 6 that grew an oxide or a nitride, it grew no metal, but nothing else either. For 7 precursors, its temperatures of decomposition were a mean 219 K from the published ones (42% of the absolute temperature; +162 K with its sign), or 120 K (23%; +40 K) if their carbon can become graphite, against 85 K for guessing their median. Many of the published ones are only upper bounds, and one is disputed. On the old cases, which are no test of the changes, it grew the metal in 19 of the 24 that did (RPBE in 4, and rev-vdW-DF2 in 2 if every adsorbate crowds every other), and wrongly in 3 of the 11 that didn't. It was off by 78 K (16%; +58 K) in 18 lowest reported temperatures of growth, against 47 K for guessing, and by 267 K (50%; +255 K) in 8 of decomposition, or 126 K (24%; +37 K) with graphite, against 86 K. Temperatures outside 50 to 650 °C count as those ends, and without graphite 9 of the 15 precursors didn't decompose below 650 °C. Most of the processes that grew the metal burn the ligands of Ru, Rh or Ir, and none confirms the model's growth from a chloride, or of a silicide or an aluminide.", "Against the tabulated enthalpies of 26 whole reactions of 12 precursors (halides, carbonyls and RuO₄), for each molecule of precursor, the mean absolute error was 1.57 eV (47% of the mean size) in rev-vdW-DF2, 1.59 (47%) in r²SCAN+rVV10, 1.94 (57%) in optB88-vdW and 1.76 (52%) in RPBE. Every one was too far uphill in every method, so the methods' spread doesn't show this error. VASP repeated three of them in all but RPBE, and was a further 0.05 to 0.36 eV uphill (2% to 13% of the error). In rev-vdW-DF2, 93 differences between them of over 0.3 eV (5.1 on average) were 15% off, and 95% had the right sign. So rev-vdW-DF2 missed our pass mark (0.5 eV and 15%). For 3 that burn two precursors' ligands, the mean absolute error was 5.53 eV (8.9% of the mean size) in rev-vdW-DF2, 4.46 (7.1%) in r²SCAN+rVV10, 5.67 (9.1%) in optB88-vdW and 4.88 (7.8%) in RPBE. So rev-vdW-DF2 missed our pass mark (the same).", "Against 15 barriers of small molecules on Ru, Rh, Ir and NiAl, derived from measurements (three are those of functionals that match molecular beams, one of them RPBE), the mean absolute error was 0.41 eV (46% of the mean size) in rev-vdW-DF2, 0.50 (55%) in r²SCAN+rVV10, 0.35 (39%) in optB88-vdW and 0.16 (18%) in RPBE. On average rev-vdW-DF2 put the 7 from the gas 0.56 eV (77%) too low, the 5 splittings on the surface 0.29 eV (31%) too low and the 3 recombinations 0.28 eV (22%) too high. In rev-vdW-DF2, 29 differences between them of over 0.2 eV (0.87 on average) were 58% off, and 86% had the right sign. So rev-vdW-DF2 missed our pass mark (0.2 eV and 25%, with differences under 50% off and 85% right in sign). RPBE met it. Trends between faces are barely tested. No measured case had a halogen, a precursor or a large ligand, or was on Mo or a silicide.", "Against 9 binding energies of H, O and small molecules on Ru, Rh and Ir, derived from measurements, the mean absolute error was 0.33 eV (29% of the mean size) in rev-vdW-DF2, 0.49 (43%) in r²SCAN+rVV10, 0.33 (29%) in optB88-vdW and 0.29 (25%) in RPBE. In rev-vdW-DF2, all of them were too strong. RPBE's error is mostly that of NH₃ and two alkanes, which it binds too weakly or not at all. In rev-vdW-DF2, 7 differences between them of over 0.2 eV (0.61 on average) were 25% off, and 100% had the right sign. So rev-vdW-DF2 missed our pass mark (0.2 eV and 25%, with differences under 50% off and 85% right in sign). Trends between faces are barely tested. No measured case had a halogen, a precursor or a large ligand, or was on Mo or a compound."], "this_network": {"fragments": 76, "steps": {"with a saddle": 106, "with no saddle on their lowest proposed path": 1}, "layers": 22}, "how_steps_are_given": "Each functional's list is the reaction energy and the barrier (electronic, in eV), and log10 of the rate constant per second at 200, 300 and 400 °C. All are for the bare face, and count from reactants that lie apart, so crowding changes them. A rate is the constant times each reactant's coverage, and a landing's is for one site at its dose's pressure. The bonds and the prefactor are rev-vdW-DF2's, and the prefactor goes with the electronic barrier at 300 °C. The lists of fastest steps rank only scissions, chosen transfers and desorption, and not additions or most other reverse steps, which may be faster.", "cycle": {"simulation": "rev-vdW-DF2's at 150 °C", "outcome": "self-limited growth, off the film's composition", "its last cycle's balance for each Ni atom, to two figures, without traces but with side reactions, which an endless supply of gas can make huge": "NiCp(NO)(g) + 2 SiH4(g) → NiSi2(s) + CpH(g) + 3.5 H2(g) + NO(g)", "route": "One closed route along that cycle's net flows, for one unit of NiSi2. Others run beside it, so its net reaction needn't be the balance.", "net": {"reaction": "NiCp(NO)(g) + 2 SiH4(g) → NiSi2(s) + CpH(g) + 7/2 H2(g) + NO(g)", "electronic energy, and free energy at 200, 300 and 400 °C with each gas at 1 bar, in eV": {"rev-vdW-DF2": [-0.41, -1.89, -2.18, -2.48], "r²SCAN+rVV10": [-0.6, -2.08, -2.37, -2.67], "optB88-vdW": [-0.17, -1.65, -1.94, -2.23], "RPBE": [0.04, -1.44, -1.73, -2.02]}, "agreement": "The functionals agree on the sign at 300 °C, where they differ by up to 0.64 eV, or 31% of its mean size.", "by_other_methods": {"about": "Enthalpy at 298 K, partly from measurement. The gases and the solid's free atoms are in each method, in Gaussians, with rev-vdW-DF2's vibrations. The atoms condense by their elements' measured enthalpies of sublimation (CRC Handbook, 2000), and a compound forms from its elements in rev-vdW-DF2. It has no spin–orbit coupling, whose lowering of a heavy atom would put deposition further downhill. No rate or simulation uses it. Against the tabulated enthalpies of 12 reductions of gaseous halides and oxides by H₂, the mean absolute error was 0.46 eV (20% of the mean size) in ωB97M-V, 0.55 (23%) in ωB97M(2) and 0.35 (15%) in CCSD(T). So ωB97M-V missed our pass mark (0.5 eV and 15%). On the 26 reactions by which the slabs' methods were checked, the mean absolute error was 0.72 eV (21% of the mean size) in ωB97M-V, 0.85 (25%) in ωB97M(2) and 0.32 (9.4%) in CCSD(T). On the 3 that burn ligands, the mean absolute error was 1.68 eV (2.7% of the mean size) in ωB97M-V, 1.68 (2.7%) in ωB97M(2) and 0.32 (2.1%) in CCSD(T) (on the 1 that gave a value). No scored case had Rh or Ir. The double hybrid ωB97M(2) can break down on Ni and Co complexes: it gives 4.0 eV for Ni(CO)4 → Ni + 4 CO, over twice CCSD(T)'s 1.9. No scored case had Co.", "enthalpy_at_25_°C_eV": {"CCSD(T)": -0.8, "ωB97M-V": -1.92, "ωB97M(2)": -0.15}}}, "doses": [{"dose": "NiCp(NO)", "sum": "NiCp(NO)(g) + 2 Si* → NiSi2(s) + 2/3 CpH(g) + 1/3 cyclo[CCCHCHCH]* + NO(g)", "steps": [{"step": "NiCp(NO)(g) → NiCp(NO)*", "rev-vdW-DF2": [-2.93, 0.0, 3.8, 3.8, 3.7], "r²SCAN+rVV10": [-3.27, 0.0, 3.8, 3.8, 3.7], "optB88-vdW": [-2.87, 0.0, 3.8, 3.8, 3.7], "RPBE": [-1.34, 0.0, 3.8, 3.8, 3.7]}, {"step": "NiCp(NO)* → Ni(cyclo[CCHCHCHCH])(NO)* + H*", "times": "1/3", "rev-vdW-DF2": [0.84, 1.07, 4.0, 5.7, 6.9], "r²SCAN+rVV10": [0.9, 1.05, 4.2, 5.9, 7.1], "optB88-vdW": [0.91, 1.21, 2.6, 4.5, 5.9], "RPBE": [0.86, 1.22, 2.5, 4.4, 5.8], "bonds_at_the_saddle": "C–H 1.90 Å", "log10_prefactor": 15.1}, {"step": "Ni(cyclo[CCHCHCHCH])(NO)* → Ni(NO)* + cyclo[CCHCHCHCH]*", "times": "1/3", "rev-vdW-DF2": [0.06, 0.6, 6.7, 7.8, 8.6], "r²SCAN+rVV10": [-0.05, 0.57, 7.1, 8.1, 8.8], "optB88-vdW": [0.09, 0.65, 6.2, 7.4, 8.2], "RPBE": [-0.16, 0.57, 7.0, 8.0, 8.8], "bonds_at_the_saddle": "Ni–C 2.66 Å", "log10_prefactor": 13.1}, {"step": "cyclo[CCHCHCHCH]* → cyclo[CCCHCHCH]* + H*", "times": "1/3", "rev-vdW-DF2": [0.2, 0.76, 6.9, 8.1, 8.9], "r²SCAN+rVV10": [0.19, 0.83, 6.1, 7.4, 8.3], "optB88-vdW": [0.21, 0.79, 6.6, 7.8, 8.7], "RPBE": [0.29, 0.81, 6.4, 7.7, 8.5], "bonds_at_the_saddle": "C–H 1.85 Å", "log10_prefactor": 14.8}, {"step": "NiCp(NO)* + H* → Ni(NO)* + CpH*", "times": "2/3", "note": "Its top is the highest of several saddles.", "rev-vdW-DF2": [-0.12, 0.57, 6.6, 7.6, 8.4], "r²SCAN+rVV10": [-0.08, 0.57, 6.6, 7.6, 8.4], "optB88-vdW": [-0.18, 0.62, 6.1, 7.3, 8.1], "RPBE": [-0.39, 0.61, 6.2, 7.4, 8.1], "bonds_at_the_saddle": "Ni–C 2.02 Å, C–H 1.46 Å", "log10_prefactor": 12.7}, {"step": "CpH* → CpH(g)", "times": "2/3", "rev-vdW-DF2": [2.15, 2.15, -4.3, -0.4, 2.2], "r²SCAN+rVV10": [2.41, 2.41, -7.1, -2.7, 0.3], "optB88-vdW": [2.06, 2.06, -3.3, 0.3, 2.9], "RPBE": [0.99, 0.99, 8.1, 9.8, 10.9], "log10_prefactor": 18.5}, {"step": "Ni(NO)* → Ni* + NO*", "rev-vdW-DF2": [0.09, 0.39, 7.7, 8.4, 8.9], "r²SCAN+rVV10": [0.12, 0.4, 7.7, 8.4, 8.9], "optB88-vdW": [0.09, 0.37, 8.0, 8.7, 9.1], "RPBE": [0.08, 0.5, 6.5, 7.4, 8.1], "bonds_at_the_saddle": "Ni–O 2.51 Å", "log10_prefactor": 11.9}, {"step": "NO* → NO(g)", "rev-vdW-DF2": [2.17, 2.17, -6.6, -2.7, 0.0], "r²SCAN+rVV10": [2.19, 2.19, -6.8, -2.9, -0.2], "optB88-vdW": [2.08, 2.08, -5.6, -1.9, 0.7], "RPBE": [1.77, 1.77, -2.3, 0.8, 3.0], "log10_prefactor": 16.4}, {"step": "Ni* → Ni(s)", "reaction_energy_eV": {"rev-vdW-DF2": -0.06, "r²SCAN+rVV10": -0.2, "optB88-vdW": -0.02, "RPBE": 0.08}}, {"step": "1/2 Ni(s) + Si* → 1/2 NiSi2(s)", "times": "2", "reaction_energy_eV": {"rev-vdW-DF2": -0.05, "r²SCAN+rVV10": -0.16, "optB88-vdW": -0.03, "RPBE": 0.04}}]}, {"dose": "SiH4", "sum": "1/3 cyclo[CCCHCHCH]* + 2 SiH4(g) → 1/3 CpH(g) + 7/2 H2(g) + 2 Si*", "steps": [{"step": "SiH4(g) → SiH4*", "times": "2", "rev-vdW-DF2": [-1.7, 0.0, 5.2, 5.1, 5.1], "r²SCAN+rVV10": [-2.01, 0.0, 5.2, 5.1, 5.1], "optB88-vdW": [-1.55, 0.0, 5.2, 5.1, 5.1], "RPBE": [-1.1, 0.0, 5.2, 5.1, 5.1]}, {"step": "SiH4* → SiH3* + H*", "times": "2", "rev-vdW-DF2": [-0.44, 0.1, 12.1, 12.2, 12.3], "r²SCAN+rVV10": [-0.53, 0.15, 11.6, 11.8, 12.0], "optB88-vdW": [-0.3, 0.09, 12.2, 12.3, 12.4], "RPBE": [-0.38, 0.02, 13.0, 13.0, 13.0], "bonds_at_the_saddle": "Si–H 2.10 Å", "log10_prefactor": 13.1}, {"step": "SiH3* → SiH2* + H*", "times": "2", "rev-vdW-DF2": [0.37, 0.37, 9.9, 10.5, 11.0], "r²SCAN+rVV10": [0.43, 0.43, 9.4, 10.1, 10.7], "optB88-vdW": [0.39, 0.41, 9.6, 10.3, 10.8], "RPBE": [0.35, 0.37, 9.9, 10.5, 11.0], "bonds_at_the_saddle": "Si–H 2.37 Å", "log10_prefactor": 13.8}, {"step": "SiH2* → SiH* + H*", "times": "2", "rev-vdW-DF2": [0.03, 0.34, 10.3, 10.8, 11.2], "r²SCAN+rVV10": [0.02, 0.41, 9.5, 10.2, 10.7], "optB88-vdW": [0.06, 0.37, 9.9, 10.5, 10.9], "RPBE": [-0.06, 0.3, 10.6, 11.1, 11.5], "bonds_at_the_saddle": "Si–H 2.30 Å", "log10_prefactor": 13.8}, {"step": "SiH* → Si* + H*", "times": "2", "rev-vdW-DF2": [-0.02, 0.22, 11.4, 11.7, 12.0], "r²SCAN+rVV10": [0.17, 0.29, 10.7, 11.1, 11.5], "optB88-vdW": [0.01, 0.29, 10.7, 11.2, 11.5], "RPBE": [-0.05, 0.37, 9.9, 10.5, 10.9], "bonds_at_the_saddle": "Si–H 1.91 Å", "log10_prefactor": 13.7}, {"step": "cyclo[CCCHCHCH]* + H* → cyclo[CCHCHCHCH]*", "times": "1/3", "rev-vdW-DF2": [-0.2, 0.56, 7.6, 8.6, 9.4], "r²SCAN+rVV10": [-0.19, 0.64, 6.7, 7.9, 8.8], "optB88-vdW": [-0.21, 0.58, 7.4, 8.4, 9.2], "RPBE": [-0.29, 0.52, 8.0, 9.0, 9.7], "bonds_at_the_saddle": "C–H 1.85 Å", "log10_prefactor": 13.6}, {"step": "cyclo[CCHCHCHCH]* + H* → (Cp)*", "times": "1/3", "rev-vdW-DF2": [-0.65, 0.37, 9.1, 9.8, 10.3], "r²SCAN+rVV10": [-0.5, 0.36, 9.2, 9.9, 10.4], "optB88-vdW": [-0.74, 0.37, 9.2, 9.9, 10.4], "RPBE": [-0.62, 0.44, 8.4, 9.2, 9.8], "bonds_at_the_saddle": "C–H 1.82 Å", "log10_prefactor": 13.1}, {"step": "(Cp)* + H* → CpH*", "times": "1/3", "rev-vdW-DF2": [-0.37, 0.68, 5.1, 6.4, 7.3], "r²SCAN+rVV10": [-0.43, 0.64, 5.4, 6.7, 7.5], "optB88-vdW": [-0.43, 0.73, 4.6, 5.9, 6.9], "RPBE": [-0.46, 0.71, 4.7, 6.1, 7.0], "bonds_at_the_saddle": "C–H 1.59 Å", "log10_prefactor": 12.3}, {"step": "CpH* → CpH(g)", "times": "1/3", "values": "as above"}, {"step": "2 H* → H2*", "times": "7/2", "rev-vdW-DF2": [-0.04, 0.4, 9.3, 10.1, 10.7], "r²SCAN+rVV10": [-0.05, 0.37, 9.7, 10.4, 10.9], "optB88-vdW": [-0.09, 0.4, 9.4, 10.2, 10.7], "RPBE": [-0.01, 0.47, 8.7, 9.6, 10.2], "bonds_at_the_saddle": "H–H 1.59 Å", "log10_prefactor": 13.7}, {"step": "H2* → H2(g)", "times": "7/2", "rev-vdW-DF2": [0.58, 0.58, 9.0, 9.9, 10.6], "r²SCAN+rVV10": [0.73, 0.73, 7.4, 8.6, 9.5], "optB88-vdW": [0.52, 0.52, 9.7, 10.5, 11.1], "RPBE": [0.37, 0.37, 11.2, 11.7, 12.1], "log10_prefactor": 15.0}]}]}, "competing_reactions": {"fastest_steps_of_each_reactant_and_ligand": {"NiCp(NO)*": [{"step": "NiCp(NO)* → Ni(Cp)* + NO*", "rev-vdW-DF2": [0.0, 0.61, 7.7, 8.8, 9.5], "r²SCAN+rVV10": [-0.01, 0.67, 7.0, 8.2, 9.1], "optB88-vdW": [0.02, 0.6, 7.7, 8.8, 9.6], "RPBE": [-0.16, 0.44, 9.4, 10.2, 10.8], "bonds_at_the_saddle": "Ni–N 3.31 Å", "log10_prefactor": 14.1}, {"step": "NiCp(NO)* + H* → Ni(NO)* + CpH*", "values": "as above"}, {"step": "NiCp(NO)* → Ni(cyclo[CCHCHCHCH])(NO)* + H*", "values": "as above"}, {"step": "NiCp(NO)* → NiCp(NO)(g)", "rev-vdW-DF2": [2.93, 2.93, -13.4, -8.0, -4.2], "r²SCAN+rVV10": [3.27, 3.27, -16.9, -10.9, -6.7], "optB88-vdW": [2.87, 2.87, -12.7, -7.4, -3.8], "RPBE": [1.34, 1.34, 3.6, 6.1, 7.7], "log10_prefactor": 17.8}], "SiH4*": [{"step": "SiH4* → SiH3* + H*", "values": "as above"}, {"step": "SiH4* → SiH4(g)", "rev-vdW-DF2": [1.7, 1.7, -2.0, 1.0, 3.2], "r²SCAN+rVV10": [2.01, 2.01, -5.3, -1.7, 0.8], "optB88-vdW": [1.55, 1.55, -0.4, 2.4, 4.3], "RPBE": [1.1, 1.1, 4.4, 6.3, 7.6], "log10_prefactor": 16.0}], "(Cp)*": [{"step": "(Cp)* → cyclo[CCHCHCHCH]* + H*", "rev-vdW-DF2": [0.65, 1.02, 2.5, 4.3, 5.6], "r²SCAN+rVV10": [0.5, 0.87, 4.2, 5.7, 6.7], "optB88-vdW": [0.74, 1.11, 1.6, 3.5, 4.9], "RPBE": [0.62, 1.07, 2.0, 3.9, 5.2], "bonds_at_the_saddle": "C–H 1.82 Å", "log10_prefactor": 13.3}, {"step": "(Cp)* → CHCHCHCHCH*", "rev-vdW-DF2": [0.86, 1.07, 1.0, 2.9, 4.3], "r²SCAN+rVV10": [0.86, 1.11, 0.6, 2.6, 4.0], "optB88-vdW": [0.87, 1.1, 0.7, 2.7, 4.1], "RPBE": [0.92, 1.13, 0.4, 2.4, 3.9], "bonds_at_the_saddle": "C–C 2.09 Å", "log10_prefactor": 12.4}], "NO*": [{"step": "NO* → N* + O*", "rev-vdW-DF2": [-1.4, 1.03, 1.5, 3.3, 4.6], "r²SCAN+rVV10": [-1.7, 0.96, 2.2, 3.9, 5.1], "optB88-vdW": [-1.48, 1.02, 1.5, 3.3, 4.6], "RPBE": [-0.91, 1.37, -2.2, 0.3, 2.0], "bonds_at_the_saddle": "N–O 1.53 Å", "log10_prefactor": 12.3}, {"step": "NO* → NO(g)", "values": "as above"}]}, "the_precursor_alone": {"about": "One dose and purge of the precursor on the clean face at 400 °C, in rev-vdW-DF2's simulation.", "gases_given_off_less_taken_up_per_nm2": {"NiCp(NO)(g)": -6.5, "NO(g)": 6.3, "H2(g)": 2.7, "CpH(g)": 2.2, "N2(g)": 0.1, "C2H2(g)": 0.0059}, "left_on_each_nm2": {"cyclo[CCCHCHCH]*": 3.5, "Ni*": 3.3, "cyclo[CH(Si)CHCHCHCH]*": 0.51, "CHCHC*": 0.23, "C2*": 0.22, "O*": 0.2}, "one_of_its_routes": "NiCp(NO)(g) → Ni* + 2/3 CpH(g) + 1/3 cyclo[CCCHCHCH]* + NO(g)", "steps": [{"step": "NiCp(NO)(g) → NiCp(NO)*", "values": "as above"}, {"step": "NiCp(NO)* → Ni(Cp)* + NO*", "times": "1/3", "values": "as above"}, {"step": "Ni(Cp)* → Ni(cyclo[CCHCHCHCH])* + H*", "times": "1/3", "rev-vdW-DF2": [0.58, 0.79, 6.1, 7.2, 8.1], "r²SCAN+rVV10": [0.54, 0.74, 6.5, 7.6, 8.4], "optB88-vdW": [0.72, 0.96, 4.2, 5.8, 6.8], "RPBE": [0.68, 0.96, 4.2, 5.7, 6.8], "bonds_at_the_saddle": "C–H 1.91 Å", "log10_prefactor": 14.2}, {"step": "Ni(cyclo[CCHCHCHCH])* → Ni* + cyclo[CCHCHCHCH]*", "times": "1/3", "rev-vdW-DF2": [0.41, 0.71, 4.7, 6.1, 7.0], "r²SCAN+rVV10": [0.43, 0.78, 4.0, 5.4, 6.5], "optB88-vdW": [0.34, 0.64, 5.4, 6.7, 7.5], "RPBE": [0.25, 0.64, 5.5, 6.7, 7.6], "bonds_at_the_saddle": "Ni–C 3.31 Å", "log10_prefactor": 12.3}, {"step": "cyclo[CCHCHCHCH]* → cyclo[CCCHCHCH]* + H*", "times": "1/3", "values": "as above"}, {"step": "NiCp(NO)* + H* → Ni(NO)* + CpH*", "times": "2/3", "values": "as above"}, {"step": "CpH* → CpH(g)", "times": "2/3", "values": "as above"}, {"step": "Ni(NO)* → Ni* + NO*", "times": "2/3", "values": "as above"}, {"step": "NO* → NO(g)", "values": "as above"}]}, "by_thermodynamics": {"about": "Each reactant's most favourable overall reaction by itself or with the film, whatever its rate, among the calculated solids and this network's gases, by rev-vdW-DF2's free energy at 300 °C.", "NiCp(NO)": {"reaction": "29/4 Ni2Si(s) + NiCp(NO)(g) → 1/2 Ni31Si12(s) + 1/4 Si3N4(s) + 1/2 SiO2(s) + 15/4 C(s) + 5/4 CH4(g)", "electronic energy, and free energy at 200, 300 and 400 °C with each gas at 1 bar, in eV": {"rev-vdW-DF2": [-7.29, -7.07, -7.02, -6.96], "r²SCAN+rVV10": [-7.96, -7.74, -7.69, -7.63], "optB88-vdW": [-7.83, -7.61, -7.56, -7.5], "RPBE": [-5.77, -5.54, -5.49, -5.44]}, "agreement": "The functionals agree on the sign at 300 °C, where they differ by up to 2.20 eV, or 32% of its mean size."}, "SiH4": {"reaction": "Ni2Si(s) + SiH4(g) → 2 NiSi(s) + 2 H2(g)", "electronic energy, and free energy at 200, 300 and 400 °C with each gas at 1 bar, in eV": {"rev-vdW-DF2": [-0.6, -1.09, -1.18, -1.27], "r²SCAN+rVV10": [-0.51, -1.0, -1.09, -1.19], "optB88-vdW": [-0.48, -0.97, -1.06, -1.16], "RPBE": [-0.32, -0.81, -0.9, -0.99]}, "agreement": "The functionals agree on the sign at 300 °C, where they differ by up to 0.28 eV, or 26% of its mean size."}}, "decomposition_in_the_gas": {"method": "Single points in Gaussian bases in our DFT code, on PBE0-D3(BJ) structures, for the single steps that a search with the learned potential OrbMol-v2 found likeliest. Saddles have transition-state theory's rates, and bonds that break without one a ceiling, from rejoining at every collision. The rates are for 10 Pa of the vapour in 100 Pa of N2, and are forward ones alone, so less is lost where the products rejoin. Surfaces, chains and routes of several steps aren't counted, and can be far faster. Against 5 measured rates of silanes' and aluminium alkyls' eliminations at high pressure, the rates were off by a mean factor of 18.1 in ωB97M-V, 19.8 in PBE0-D3(BJ) and 86.0 in r²SCAN-D4. As free-energy barriers, in ωB97M-V, 8 differences between them of over 0.2 eV (0.68 on average) were 29% off, and 100% had the right sign. So ωB97M-V missed our pass mark (tenfold, with differences under 50% off and 85% right in sign). No transition metal's rate was checked, nor the slowing at low pressure. These rates aren't in the simulation.", "NiCp(NO)": {"fastest_at_400_°C": "NiCp(NO) → NiCp + NO", "doubts": ["Some of these results are doubtful; see the notes after them."], "log10 of a ceiling on the calculated channels' forward rate per second at 200, 300 and 400 °C": {"ωB97M-V": [-5.5, -1.3, 1.3], "PBE0-D3(BJ)": [-10.2, -5.0, -1.4], "r²SCAN-D4": [-22.2, -14.8, -9.7], "ωB97M(2)": [-17.9, -11.3, -6.7], "CCSD(T)": [-17.3, -10.8, -6.3]}, "notes_on_the_results": {"doubts": ["ωB97M-V's energy of NiCp(NO) → NiCp + NO is 108 kJ/mol below CCSD(T)'s 351 (both electronic), so the main value is unsure."]}}, "SiH4": {"fastest_at_400_°C": "SiH4 → SiH2 + H2", "doubts": ["This molecule is one of the check's. At 837 °C and high pressure, ωB97M-V's rate for single molecules is 7.4 times too slow."], "log10 of the calculated channels' forward rate per second at 200, 300 and 400 °C": {"ωB97M-V": [-13.9, -9.4, -6.3], "PBE0-D3(BJ)": [-14.8, -10.2, -6.9], "r²SCAN-D4": [-15.2, -10.5, -7.2], "ωB97M(2)": [-14.9, -10.2, -7.0], "CCSD(T)": [-14.4, -9.8, -6.7]}}}}, "simulated_growth": {"about": "Simulated every 25 °C. Growth is the metal's atoms a nm² in the last cycle, and counts from 0.15. It's unlimited, as in chemical vapour deposition, if it's over 30 or if a dose of the precursor by itself still deposits over a quarter as much after 200 to 1,900 s of it, on the shared steps, which lack any traps or routes that this cycle's add. That deposit may then still be changing, by tenfold or more. What one reactant deposits otherwise is named at about that share, and etching is a net loss of the metal. Such rates assume an endless supply of gas. Self-limited growth needn't be saturated, since the cycle may clear the residues that stop a reactant by itself. A window is where growth is self-limited, the metal's share of the deposit is within 9 at.% of the film's, the precursor doesn't go on depositing with its residues, and no foreign solid is named. One is named only if it's favoured at the end of every dose (in unlimited growth, of the precursor's), among the elements and the incomplete set of compounds, nearly all binary, that were calculated. The face also has to hold over one atom a nm² of each of its foreign elements, even if only in whole ligands, so a solid may be favoured within a window too. Of several, the one that gains most for each of its atoms is named, though another may be more stable. Wherever growth passed those tests as self-limited, up to five cycles were also run with the precursor's dose 100 times as long, and likewise with that of any co-reactant with Al or Zn. The precursor's part of a deposit is its metal, and that co-reactant's is all the rest. Unless that part was then under 4.5 atoms a nm², or under 7.5 times the usual growth, whole runs followed with the dose 10 and 100 times as long, and one that swings gives its mean. A rise from one length to the next is steep if each usual dose's length adds over 0.15 atoms a nm², and over a quarter of the usual growth. Growth doesn't count as self-limited where that part passes 45 atoms a nm² (80 for the precursor on a metal, with a co-reactant of Si or B, or with one of Al or Zn where the precursor alone deposits under 0.15) with or after a steep rise, even if it then levels off. Where the hundredfold dose gave under 45, but over 13.5 and over 22.5 times the usual growth, a dose 1,000 times as long was run too, which counts only if its own rise is steep. All those runs start from the clean face, which a longer dose can poison sooner, so a rise can be missed. The amounts are given up to 400 °C, and not for the further runs. All four functionals put every checked deposition from a halide, a carbonyl or RuO4 too far uphill, by about half of its enthalpy's mean size, so a lack of growth, or etching, may be false even where they agree.", "doubt": "As the precursor lands, a ligand already lets go of much of its hold on the metal, so its binding includes that, and its first barriers aren't those of the whole molecule. Whether a search finds such a form is partly chance, and can make similar precursors' binding differ by over 2 eV. The precursor's carbon has no sink in the model's main runs, so any that stays shuts the face, and limits the growth by assumption. A lack of deposition by the precursor alone, or a window's upper end, is therefore no sign that it's stable. In the other limit, if its carbon can also become graphite with no barrier, which may be too easy, the precursor alone first goes on depositing at 475 °C in rev-vdW-DF2. Only bare C atoms and chains become graphite, so any other fragments can jam the face, and delay that by over 100 K. Near or below the simulated amounts of Si*, DFT's layers rebuild the face or react, so their saturation is unsure, and a real face may go on reacting.", "rev-vdW-DF2": {"outcomes": {"50 to 100 °C": "self-limited growth, off the film's composition, with solid Si3N4 favoured", "125 to 200 °C": "self-limited growth, off the film's composition", "225 °C": "self-limited growth, off the film's composition, with solid SiC favoured", "250 to 375 °C": "no growth of Ni2Si, with solid SiC favoured", "400 to 450 °C": "no growth of Ni2Si, with solid C favoured", "475 to 650 °C": "self-limited growth, off the film's composition, with solid C favoured"}, "°C": [100, 150, 200, 250, 300, 350, 400], "Ni in a cycle": [1.8, 0.72, 3.8, 0, 0, 0, 0], "Si in a cycle": [3.6, 1.4, 7.7, 0, 0, 0, 0.0064], "Ni from the precursor alone, with no sink for its carbon": [0.015, 0.015, 0, 0, 0, 0, 0], "Ni from the precursor alone, if its residues can form solids, and its carbon graphite, with no barrier": [0.015, 0.015, 0, 0, 0, 0, 0.02], "atoms a nm² in a cycle with longer doses of NiCp(NO)": {"125 °C": {"times as long": [1, 10, 100], "Ni": [0.39, 1.3, 5.3], "Si": [0.77, 2.6, 11]}, "150 °C": {"times as long": [1, 10, 100], "Ni": [0.72, 4.8, 5.6], "Si": [1.4, 9.6, 11]}}, "still_changing_in_the_last_cycle": "400 °C", "earlier_cycles_that_did_grow_where_the_last_doesn't,_if_ten_or_more": {"250 °C": 33}, "C left in broken ligands by its first dose": [0.98, 4.1, 9.4, 19, 20, 22, 21]}, "r²SCAN+rVV10": {"outcomes": {"50 to 100 °C": "self-limited growth, off the film's composition, with solid Si3N4 favoured", "125 to 175 °C": "self-limited growth, off the film's composition, with solid SiO2 favoured", "200 °C": "self-limited growth, off the film's composition", "225 to 300 °C": "self-limited growth, off the film's composition, with solid SiC favoured", "325 to 400 °C": "no growth of Ni2Si, with solid SiC favoured", "425 to 450 °C": "no growth of Ni2Si, with solid C favoured", "475 to 550 °C": "self-limited growth, off the film's composition, with solid C favoured", "575 °C": "self-limited growth, off the film's composition, with solid SiC favoured", "600 to 650 °C": "self-limited growth, off the film's composition, with solid C favoured"}, "°C": [100, 150, 200, 250, 300, 350, 400], "Ni in a cycle": [1.4, 1.4, 6.1, 5.5, 5.0, 0, 0.005], "Si in a cycle": [2.8, 2.8, 12, 11, 10, 0, 0.01], "Ni from the precursor alone, with no sink for its carbon": [0.0093, 0.027, 0, 0, 0, 0, 0], "Ni from the precursor alone, if its residues can form solids, and its carbon graphite, with no barrier": [0.0093, 0.027, 0, 0, 0, 0, 0.0099], "atoms a nm² in a cycle with longer doses of NiCp(NO)": {"125 °C, where a longer dose's amounts are still changing": {"times as long": [1, 10, 100], "Ni": [0.79, 1.9, 7.2], "Si": [1.6, 3.9, 14]}}, "still_changing_in_the_last_cycle": "125 and 400 to 425 °C", "earlier_cycles_that_did_grow_where_the_last_doesn't,_if_ten_or_more": {"325 °C": 49}, "C left in broken ligands by its first dose": [0.25, 1.7, 10, 19, 20, 20, 20]}, "optB88-vdW": {"outcomes": {"50 to 100 °C": "self-limited growth, off the film's composition, with solid Si3N4 favoured", "125 to 150 °C": "no growth of Ni2Si", "175 °C": "no growth of Ni2Si, with solid SiO2 favoured", "200 to 225 °C": "no growth of Ni2Si", "250 to 400 °C": "no growth of Ni2Si, with solid SiC favoured", "425 to 475 °C": "no growth of Ni2Si, with solid C favoured", "500 to 650 °C": "self-limited growth, off the film's composition, with solid C favoured"}, "°C": [100, 150, 200, 250, 300, 350, 400], "Ni in a cycle": [1.6, 0, 0, 0, 0, 0, 0], "Si in a cycle": [3.1, 0, 0, 0, 0, 0, 0], "Ni from the precursor alone, with no sink for its carbon": [0, 0.025, 0, 0, 0, 0, 0], "Ni from the precursor alone, if its residues can form solids, and its carbon graphite, with no barrier": [0, 0.025, 0, 0, 0, 0, 0.017], "still_changing_in_the_last_cycle": "125 °C", "earlier_cycles_that_did_grow_where_the_last_doesn't,_if_ten_or_more": {"175 °C": 15, "200 °C": 10}, "C left in broken ligands by its first dose": [1.8, 4.6, 6.3, 18, 22, 21, 21]}, "RPBE": {"outcomes": {"50 to 75 °C": "no growth of Ni2Si, with solid Si3N4 favoured", "100 to 150 °C": "no growth of Ni2Si", "175 to 200 °C": "no growth of Ni2Si, with solid SiC favoured", "225 to 650 °C": "no growth of Ni2Si, with solid C favoured"}, "°C": [100, 150, 200, 250, 300, 350, 400], "Ni in a cycle": [0, 0, 0, 0, 0, 0, 0], "Si in a cycle": [0.0096, 0.0071, 0, 0, 0, 0, 0], "Ni from the precursor alone, with no sink for its carbon": [0, 0, 0, 0, 0, 0, 0], "Ni from the precursor alone, if its residues can form solids, and its carbon graphite, with no barrier": [0, 0, 0, 0, 0, 0.0056, 0], "still_changing_in_the_last_cycle": "475 °C", "C left in broken ligands by its first dose": [1.3, 5.0, 7.8, 10, 11, 11, 11], "at_400_°C_where_the_cycles_give_no_growth": {"left_on_each_nm2": {"Si*": 15, "C2*": 2.2, "CHCHC*": 1.9, "cyclo[CCCHCHCH]*": 0.83}, "most_limiting_step": "CHC* + H* → C2H2*, in the dose and purge of SiH4. Its barrier on the bare face is 0.65 eV. Made ten times faster both ways, it raises the growth a few cycles later from 0.0016 to 0.003, the most of 2 tried that pile up no residue. Over the last 20 of 200 more cycles the mean growth is 0.0056 with that haste, and 0.00053 without."}}, "rev-vdW-DF2, if every adsorbate crowds every other": {"50 to 500 °C": "no growth of Ni2Si", "525 to 650 °C": "no growth of Ni2Si; the precursor by itself deposits more if its residues can form Ni3C (which is unstable to its elements at 300 °C, and so stands for an impure film)"}}, "one_simulated_cycle": {"about": "Cycle 100 of rev-vdW-DF2's simulation at 150 °C, on each nm². Only the largest amounts are given.", "doses": [{"dose": "NiCp(NO)", "gases_given_off_less_taken_up": {"NiCp(NO)(g)": -0.72, "NO(g)": 0.72, "CpH(g)": 0.34, "H2(g)": 0.11}, "left_after_its_purge": {"Si*": 14, "cyclo[CCCHCHCH]*": 3.2, "O*": 0.13, "cyclo[CH(Si)CHCHCHCH]*": 0.1}, "change_in_solids": {"NiSi2(s)": 0.69, "NiSi(s)": 0.028}}, {"dose": "SiH4", "gases_given_off_less_taken_up": {"H2(g)": 2.4, "SiH4(g)": -1.4, "CpH(g)": 0.38}, "left_after_its_purge": {"Si*": 15, "cyclo[CCCHCHCH]*": 2.9, "O*": 0.13}, "change_in_solids": {"NiSi2(s)": 0.028, "NiSi(s)": -0.028}}]}, "simulated_window_up_to_400_°C": {"rev-vdW-DF2": "none", "r²SCAN+rVV10": "none", "optB88-vdW": "none", "RPBE": "none", "agreement": "No functional has one.", "rev-vdW-DF2, if every adsorbate crowds every other": "none", "self-limited growth, without the window's other conditions": {"rev-vdW-DF2": "50 to 225 °C", "r²SCAN+rVV10": "50 to 300 °C", "optB88-vdW": "50 to 100 °C", "RPBE": "none"}}}